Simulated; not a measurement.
{"formula": "Zn2TeSe", "space_group": "R3m", "property": "Seebeck coefficient against doping and temperature", "of": {"carriers": "electrons"}, "method": {"name": "Boltzmann equation at a constant relaxation time, on r²SCAN's bands with spin–orbit coupling and without rVV10", "program": "The DFT code and BoltzTraP2 26.3.1", "known_error": "In our tests on 18 doped crystals with gaps under 1 eV in r²SCAN, it missed 76 measured coefficients by 24 μV/K in the median, and nine in ten by under 100."}, "notes": ["BoltzTraP2 interpolated the bands from 129 k-points that symmetry leaves distinct, and misses further points near the edges by about 1 meV.", "Each mass is that of one parabolic band with as many electrons and the same conductivity or Seebeck coefficient. Those are of the electrons alone, and count the undoped crystal's own among them.", "The values without an axis are for grains of all orientations side by side.", "While one sign of carrier conducts, the coefficient depends on how the relaxation time changes with energy, and not on its length. The second set of values has scattering in proportion to the density of states, which in doped crystals missed measurements by more, nearly always falling short, and sometimes had the wrong sign.", "The highest power factor is sought among the dopings of 10¹⁷ to 10²¹ per cm³ that give the coefficient the carriers' own sign, and leave the Fermi level within 0.5 eV of the gap.", "Doping only moves the Fermi level in the static crystal's bands, which is crude at 10²¹ per cm³. Phonon drag and polarons are left out, and whether the crystal can be so doped or so heated isn't calculated.", "The remaining notes are on the crystal's structure and ground state.", "Without spin–orbit coupling, a narrow gap in r²SCAN+rVV10 of a compound of Sb, Te, Hg or Tl can be too wide as well as too narrow.", "With spin–orbit coupling a gap in r²SCAN+rVV10 is usually too narrow, so it needn't be nearer the real one than the gap without."], "caution": "Some of these results are doubtful; see the notes after them.", "structure": {"cell": {"a": 4.151, "c": 20.311}, "sites": [["Zn", "3a", 0, 0, 0], ["Zn", "3a", 0, 0, 0.4894], ["Te", "3a", 0, 0, 0.6189], ["Se", "3a", 0, 0, 0.1201]], "relaxed_in": "r²SCAN+rVV10", "starting_structure": "a calculated one from the Materials Project"}, "values": {"net_doping_per_cm3": [1e+18, 1e+19, 1e+20, 1e+21], "seebeck_coefficient_microvolt_per_K": {"300 K": [-237, -85, -25, null], "600 K": [-330, -152, -50, null], "900 K": [-382, -202, -75, null]}, "seebeck_coefficient_with_scattering_by_density_of_states_microvolt_per_K": {"300 K": [-186, -48, -5, null], "600 K": [-270, -98, -12, null], "900 K": [-321, -139, -21, null]}, "seebeck_coefficient_by_axis_microvolt_per_K": {"a": {"300 K": [-238, -87, -26, null], "600 K": [-331, -154, -53, null], "900 K": [-383, -206, -79, null]}, "c": {"300 K": [-235, -83, -21, null], "600 K": [-326, -148, -43, null], "900 K": [-380, -195, -64, null]}}, "conductivity_over_relaxation_time_1e18_per_ohm_m_s": {"300 K": [0.2, 1.8, 12, null], "600 K": [0.18, 1.7, 12, null], "900 K": [0.17, 1.5, 11, null]}, "conductivity_over_relaxation_time_by_axis_1e18_per_ohm_m_s": {"a": {"300 K": [0.2, 1.8, 13, null], "600 K": [0.18, 1.7, 13, null], "900 K": [0.17, 1.6, 12, null]}, "c": {"300 K": [0.19, 1.7, 10, null], "600 K": [0.17, 1.6, 9.8, null], "900 K": [0.15, 1.4, 9.4, null]}}, "undoped_seebeck_coefficient_microvolt_per_K": {"600 K": -311, "900 K": -235}, "undoped_seebeck_coefficient_with_scattering_by_density_of_states_microvolt_per_K": {"600 K": -650, "900 K": -456}, "undoped_seebeck_coefficient_by_axis_microvolt_per_K": {"a": {"600 K": -186, "900 K": -150}, "c": {"600 K": -697, "900 K": -494}}, "undoped_conductivity_over_relaxation_time_1e18_per_ohm_m_s": {"600 K": 0.00093, "900 K": 0.024}, "undoped_conductivity_over_relaxation_time_by_axis_1e18_per_ohm_m_s": {"a": {"600 K": 0.0011, "900 K": 0.027}, "c": {"600 K": 0.00068, "900 K": 0.017}}, "undoped_carriers_of_each_sign_per_cm3": {"600 K": 3700000000000000.0, "900 K": 1.1e+17}, "fermi_level_above_the_conduction_band_bottom_eV": {"300 K": [0.0, 0.11, 0.43, null], "600 K": [-0.06, 0.09, 0.42, null], "900 K": [-0.15, 0.05, 0.41, null]}, "conductivity_mass_in_electron_masses": {"300 K": [0.14, 0.16, 0.24, null], "600 K": [0.16, 0.17, 0.24, null], "900 K": [0.17, 0.18, 0.25, null]}, "seebeck_mass_in_electron_masses": {"300 K": [0.13, 0.14, 0.18, null], "600 K": [0.14, 0.14, 0.18, null], "900 K": [0.15, 0.15, 0.19, null]}, "highest_power_factor_over_relaxation_time_1e10_W_per_m_K2_s": {"300 K": 1.4, "600 K": 3.9, "900 K": 7.1}, "doping_at_that_power_factor_per_cm3": {"300 K": 4e+18, "600 K": 1e+19, "900 K": 3e+19}, "seebeck_coefficient_at_that_power_factor_microvolt_per_K": {"300 K": -137, "600 K": -135, "900 K": -131}, "gap_of_these_bands_eV": 0.81}, "ground_state": {"method": "r²SCAN+rVV10", "program": "dft", "energy_above_hull_meV_per_atom": 31, "magnetic_order": "none"}, "notes_on_the_results": {"notes": ["The bands have a gap of 0.81 eV, against a gap of 1.07 eV without spin–orbit coupling.", "Within 0.3 eV of their bottom, the conduction bands have minima at Γ (one valley).", "The undoped values hang on the gap, and the coefficient above all on the assumption that electrons and holes have the same relaxation time. At 600 K they hold only for a perfect crystal, since a real one's defects can outnumber so few carriers. At 300 K the gap is too wide for the sums to give them.", "A null Seebeck coefficient at one doping is where the Fermi level would lie over 0.5 eV beyond the gap, which wasn't calculated.", "The remaining notes are on the crystal's structure and ground state.", "Another structure of this formula, one from Alexandria in space group I-42d, lies 17 meV per atom below the crystal."]}, "run_times": {"this_property": ["r²SCAN single point, 2 runs (4 atoms): 4 s (108 k-points) and 7 s (392 k-points) on 4 vCPUs.", "r²SCAN single point with band energies, 2 runs (4 atoms, 108 k-points): 5 s (bands at 68 k-points) and 9 s (bands at 3 k-points) on 4 vCPUs.", "r²SCAN+SOC single point with band energies, 4 runs (4 atoms, 108 k-points): from 15 s (bands at 12 k-points) to 22 s (bands at 48 k-points) on 4 vCPUs (AMD EPYC), summing to 75 s.", "BoltzTraP2, band interpolation and Boltzmann transport (4 atoms, 8 bands, 129 irreducible k-points): 12 s on 4 vCPUs (Intel Xeon).", "BoltzTraP2, band interpolation and search for valleys (4 atoms, 8 bands, 129 irreducible k-points): 15 s on 4 vCPUs (Intel Xeon).", "Together these used 8.5 vCPU-minutes."]}}